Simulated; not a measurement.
{"formula": "FeRuAlSi", "space_group": "F-43m", "property": "optical response and colour of a metal", "method": {"name": "r²SCAN", "program": "dft", "known_error": "In our tests on 21 metals, its reflectance near 633 nm missed the measured one by 4 percentage points in the median, but by 19 to 28 in copper, TiN and AuAl₂, and in an earlier test by 38 in VN."}, "notes": ["The spectrum is that of independent particles, without local fields or spin–orbit coupling. The free electrons' damping isn't calculated, but taken as 0.1 eV. The transitions between bands are smeared by 0.1 eV, and their lifetimes, which would smooth peaks and dips, are left out.", "A reflectance is a flat surface's at normal incidence, and the colour is that of its mirror reflection in daylight. They and ε are means over polarisations. The film is free-standing and has that mean ε, and the sunlight is AM1.5G. The sphere is far smaller than the wavelength, and a value for a range is a mean over photon energy. The dip is the lowest clear local minimum from 390 to 750 nm, and its place is only rough.", "These are the figures of the magnetic order that is given, and can change much with that order. The plasma energy and colour can be far off if the moments are false. Its magnetic order, with its orbitals, has less symmetry than the structure, and so adds to any difference between polarisations. Domains, or warmth, would average that part out.", "The lowest plasmon is taken as the first energy at which ε₁ rises through zero with an ε₂ under 2, or under 5 if that zero is sharp. The strongest peak of energy loss can lie far higher. Over 8 eV ε₁ often grazes zero, so the plasmon can be many eV wide, and another zero could have counted. Its energy hasn't been tested against measurement.", "The remaining notes are on the crystal's structure and ground state.", "r²SCAN puts the magnetic metals Cr, Fe and Co too low in energy beside many of their compounds, so one that has been made can seem unstable, most of all where that element is among its competing phases."], "caution": "The crystal's structure or ground state is in some doubt; see the notes after the results.", "structure": {"cell": {"a": 5.736}, "sites": [["Fe", "4a", 0, 0, 0], ["Ru", "4b", 0.5, 0.5, 0.5], ["Al", "4c", 0.25, 0.25, 0.25], ["Si", "4d", 0.75, 0.75, 0.75]], "relaxed_in": "r²SCAN", "starting_structure": "a calculated one from the Alexandria database"}, "values": {"unscreened_plasma_energy_of_free_electrons_eV": 4.92, "polarisation_of_plasmon_and_onset": "in the direction in which the crystal conducts best", "lowest_plasmon_eV": 23.52, "interband_onset_eV": null, "reflectance_percent": {"450 nm": 37, "550 nm": 46, "633 nm": 44, "650 nm": 43}, "permittivity_at_633_nm": {"ε1": 8.0, "ε2": 16}, "dip_in_reflectance": {"wavelength_nm": 460, "reflectance_percent": 37}, "interband_ε2": {"0.5 eV": 47, "0.75 eV": 22, "1 eV": 9.4, "1.25 eV": 6.6, "1.5 eV": 8.2, "2 eV": 16, "3 eV": 14, "5 eV": 6.4}, "colour_CIELAB": {"L*": 73, "a*": -4, "b*": 8, "C*": 9}, "sunlight_absorbed_by_an_opaque_piece_percent": 48, "daylight_through_a_10_nm_film_percent": 28, "width_of_hyperbolic_range_eV": null, "absorption_of_a_small_sphere_in_water_um2_per_um3": {"400 to 700 nm": 14, "700 to 1350 nm": 10}, "mean_interband_ε2_from_800_to_2500_nm": 16}, "ground_state": {"method": "r²SCAN", "program": "dft", "energy_above_hull_meV_per_atom": 99, "magnetic_order": "antiferromagnetic", "kind_of_order_is_decided_in_this_method": false}, "notes_on_the_results": {"notes": ["The free electrons' plasma energy is 4.92 eV (5.3 at 38° from b, 5.3 at 37° from a and 4.1 at 55° from b). The plasmon is given for light polarised in the direction in which the crystal conducts best. That polarisation's ε₁ first rises through zero at 1.40 eV, but with an ε₂ of 7.8 that is too damped to count as a plasmon. The lowest zero that is sharp, or has little loss, is the plasmon at 23.52 eV.", "Up to 8 eV, the mean ε₂ of the transitions between bands has local peaks of 16 at 2.2 eV and 14 at 3.1 eV. For light polarised in the direction in which the crystal conducts best, the ε₂ of the transitions between bands is already over 1 at 0.3 eV, the lowest energy that is looked at, so no onset is given. A clear window, in which it stays under 1 just above the plasmon, is looked for only where the plasmon lies under 5 eV.", "At 633 nm, depending on the polarisation, the reflectance runs from 41 to 51%, a contrast of 10 points.", "Between 0.5 and 5 eV, a small sphere of it in water absorbs with its most prominent peak at 4.48 eV, where its cross-section for each volume is 49 μm² per μm³ and ε is 1.1 + 6.3i. The sphere's plasmon needs ε₁ near −3.5 and a small ε₂.", "From 3.55 eV to 3.70 eV, ε₁ is negative for one polarisation and positive for another, and that is the widest of several such stretches. But to count as hyperbolic it has to be larger in size than ε₂ in both, and no such range is 0.05 eV wide. Within that stretch it comes nearest at 3.64 eV, where ε is −0.43 + 11i at 36° from c and 0.72 + 13i at 55° from b.", "The order of its spins splits polarisations that the structure makes alike, so its contrast between polarisations and any hyperbolic range may owe something to that order, and aren't given as values.", "The remaining notes are on the crystal's structure and ground state.", "The magnetic order is undecided, since the lowest states are too close to rank with confidence. DFT often gives a metal weak moments that the real one lacks, so this one's may not be real."]}, "run_times": {"this_property": ["r²SCAN single point with independent-particle optics (8 atoms, 864 k-points, 92 bands, k·p interpolation between the k-points, spin-polarised): 1.9 min on 4 vCPUs (AMD EPYC)."]}}